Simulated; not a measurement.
{"formula": "Ba8IrAgAu2", "space_group": "P2/m", "property": "electric field gradients and quadrupole couplings", "method": {"name": "r²SCAN", "program": "dft", "known_error": "These runs use's own PAW data, which differ from the ground state's."}, "notes": ["The gradients are for atoms at rest. Vzz is the tensor's principal value of largest size. A coupling is the size of eQVzz/h, for the isotope's tabulated quadrupole moment Q (Stone, IAEA, INDC(NDS)-0833, 2021). A site's number counts its element's sites in the structure's order.", "Spin–orbit coupling is left out, which can move the gradients at and beside Ir and Au. In our tests it moved some heavy elements' by next to nothing, and Bi's in Bi₂Se₃ by over half.", "At Ba1, Ba2, Ba3, Ir and Ag, a coarser mesh of k-points may change the gradient by up to a quarter, or by 0.04 × 10²¹ V/m² where it is small."], "caution": "Some of these results are doubtful; see the notes after them.", "values": {"sites": {"Ba1": {"Vzz_1e21_V_per_m2": -5.05, "asymmetry": 0.97, "isotope": "137Ba", "quadrupole_coupling_size_MHz": 28.8, "highest_NQR_line_MHz": 16.5}, "Ba2": {"Vzz_1e21_V_per_m2": 4.9, "asymmetry": 0.18, "isotope": "137Ba", "quadrupole_coupling_size_MHz": 28.0, "highest_NQR_line_MHz": 14.0}, "Ba3": {"Vzz_1e21_V_per_m2": 5.37, "asymmetry": 0.91, "isotope": "137Ba", "quadrupole_coupling_size_MHz": 30.7, "highest_NQR_line_MHz": 17.3}, "Ir": {"Vzz_1e21_V_per_m2": 1.59, "asymmetry": 0.51, "isotope": "191Ir", "quadrupole_coupling_size_MHz": 31.3, "highest_NQR_line_MHz": 16.3}, "Ag": {"Vzz_1e21_V_per_m2": 3.45, "asymmetry": 0.69}, "Au": {"Vzz_1e21_V_per_m2": 6.89, "asymmetry": 0.43, "Vzz_axis": "along b", "isotope": "197Au", "quadrupole_coupling_size_MHz": 91.1, "highest_NQR_line_MHz": 46.9}}}, "structure": {"cell": {"a": 7.662, "b": 9.625, "c": 7.752, "beta": 90.09}, "sites": [["Ba", "2m", 0.2723, 0, 0.7065], ["Ba", "2n", 0.2942, 0.5, 0.6835], ["Ba", "4o", 0.2052, 0.2293, 0.1847], ["Ir", "1a", 0, 0, 0], ["Ag", "1b", 0, 0.5, 0], ["Au", "2l", 0.5, 0.2443, 0.5]], "relaxed_in": "r²SCAN", "starting_structure": "a calculated one from the Alexandria database"}, "ground_state": {"method": "r²SCAN", "program": "dft", "energy_above_hull_meV_per_atom": null, "magnetic_order": "none"}, "notes_on_the_results": {"notes": ["By Löwdin's projections in the DFT code, Au's d orbitals hold 9.71 electrons, and dxy + dx²−y² − (dxz + dyz)/2 − dz² is 0.00, with z along the axis of Vzz. These counts move charge from anions to cations, so they compare only between sites with like neighbours, and to about 0.03 electron. A positive imbalance makes Vzz more positive, but uneven p orbitals, which aren't counted, often outweigh it.", "The gradient at Au is less sure than the known error says. Those of linear gold(I) were 11 to 38% too small, and those of square-planar gold(III) up to 1.9 mm/s off, most of all where the measured one is near zero.", "The gradient at Ir is less sure than the known error says.", "Where the asymmetry is near 1, Vzz's sign and axis say little.", "The remaining notes are on the crystal's structure and ground state.", "We don't give the energy above the hull, which is in doubt."]}, "run_times": {"this_property": ["r²SCAN single point with electric field gradients (12 atoms, 320 k-points): 2.4 min on 4 vCPUs (Intel Xeon).", "r²SCAN single point with electric field gradients on a coarser k-mesh as a check (12 atoms, 160 k-points): 48 s on 4 vCPUs (Intel Xeon).", "r²SCAN single point (12 atoms, 160 k-points): 32 s on 16 vCPUs (Intel Xeon).", "Together these used 21 vCPU-minutes."]}}